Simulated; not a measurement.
{"formula": "BaAg2Nb2O7", "space_group": "Imm2", "property": "orbital make-up of the electronic states", "method": {"name": "r²SCAN, with Löwdin's projections of the states", "program": "our DFT code", "known_error": "In our tests on 61 crystals, our DFT code and VASP agreed within 0.05 eV on a centre and 1 point on a share nine times in ten, but another choice of orbitals often changes a share by 10 to 60% of itself, and typically moves a centre by 0.1 eV, or by 0.3 for an early metal's d and 0.7 for a metal's p."}, "notes": ["Our DFT code projects the states on free atoms' orbitals, made orthogonal by Löwdin's method, and our own script averages over energy, so counts and shares are approximate.", "A shell's centre is the mean energy of the middle 80% of its filled states, over all its element's atoms, and its marks are the means around their 10% and 90% points. Its count includes its share of the bonds, so a formally empty shell has one too.", "What a shell has below the lowest energy that is counted, as in the 2s bands of N, O and F, is left out, so its count can be short.", "Energies are from the valence-band top, and states are counted down to −12 eV, or −17 for Ba 5p. A shell may have gaps between its marks, so its centre is a mean and needn't be a level. Weight in a distant band can pull a mark far out, and the centre too.", "The shares of the highest filled and the lowest empty state are means over any states that are degenerate with them. Those within 0.3 eV can differ, since a flatter band nearby can outweigh that state.", "The empty d shell of Ba is projected on for the shares, and not for the counts.", "The d shell of Ba is wide enough to take in part of the neighbours' states, so its weight in the filled states can be too high.", "These states are calculated without spin–orbit coupling, which would split Ba 5p.", "The remaining notes are on the crystal's structure and ground state.", "r²SCAN puts Cu's and Ag's filled d levels too high, so such a compound's gap is typically 0.8 to 1.5 eV too narrow, and can close."], "caution": "Some of these results are doubtful; see the notes after them.", "structure": {"cell": {"a": 3.979, "b": 21.603, "c": 4.034}, "sites": [["Ag", "4d", 0, 0.2298, 0], ["Ba", "2a", 0, 0, 0.3358], ["Nb", "4d", 0, 0.401, 0.3511], ["O", "2b", 0, 0.5, 0.321], ["O", "4d", 0, 0.0915, 0.8177], ["O", "4d", 0, 0.3138, 0.3217], ["O", "4d", 0, 0.4089, 0.8171]], "relaxed_in": "r²SCAN", "starting_structure": "a calculated one from the Alexandria database"}, "values": {"filled_shells": {"Ag 4d": {"electrons_per_atom": 9.8, "centre_eV": -2.1, "lower_mark_eV": -3.9, "upper_mark_eV": -0.5}, "Ba 5p": {"electrons_per_atom": 5.9, "centre_eV": -10.23, "lower_mark_eV": -10.5, "upper_mark_eV": -7.9}, "Nb 4d": {"electrons_per_atom": 2.6, "centre_eV": -3.91, "lower_mark_eV": -5.3, "upper_mark_eV": -1.8}, "O 2p": {"electrons_per_atom": 5.0, "centre_eV": -2.6, "lower_mark_eV": -4.8, "upper_mark_eV": -0.6}}, "shares_within_0.3_eV_of_the_valence_band_top_percent": {"O 2p": 54, "Ag 4d": 40, "Nb 4d": 4, "the rest": 2}, "shares_within_0.3_eV_of_the_conduction_band_bottom_percent": {"O 2p": 15, "Ag 4d": 8, "Nb 4d": 8, "Ba 5d": 1, "the rest": 68}, "shares_of_the_highest_filled_state_percent": {"O 2p": 47, "Ag 4d": 45, "Nb 4d": 7, "the rest": 1}, "shares_of_the_lowest_empty_state_percent": {"O 2p": 12, "Ag 4d": 10, "Nb 4d": 7, "Ba 5d": 1, "the rest": 71}}, "ground_state": {"method": "r²SCAN", "program": "our DFT code", "energy_above_hull_meV_per_atom": 65, "magnetic_order": "none"}, "notes_on_the_results": {"notes": ["The highest energy at which Ba 5p holds most of the states is −9.97 eV, and the next band begins 4.35 eV above that.", "The rest of the states lies in shells that aren't named, such as most elements' outer s, or in no orbital, as between the atoms. At the conduction-band bottom it is so large that the named shells are a poor description. Most metals' empty p shells aren't projected on, so their neighbours' counts and shares take in part of that weight."]}, "run_times": {"this_property": ["Our DFT code, r²SCAN single point with density of states, 2 runs (12 atoms, 7×7×7 k-mesh, 14×14×14 k-mesh for the density of states): 50 to 71 s each on 16 vCPUs.", "Of these, the runs added for the analysis of the shells (methods run: r²SCAN) used 13 vCPU-minutes.", "Of these, the runs added for the analysis of the band edges (methods run: r²SCAN) used 19 vCPU-minutes.", "A calculation may also rest on runs that weren't added for it."]}}